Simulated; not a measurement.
{"formula": "K2BeO2", "space_group": "P2_1/c", "property": "electronic permittivity and Born charges", "method": {"name": "HSE06 perturbation theory, with the ions held, on the structure from r²SCAN", "program": "dft", "known_error": "In our tests of HSE06 on 19 crystals without moments, the electronic permittivity was typically 2% from the measured one, and at worst 35% too low."}, "notes": ["The indices and the reflectance, at normal incidence, hold well below the gap and above the vibrations, and the polarisability is by Clausius and Mossotti's relation. A single permittivity is a mean over directions, and the single index and the reflectance follow from the mean electronic permittivity. The principal indices are listed lowest first, and the birefringence is their spread.", "Tensors have x along a and y in the plane of a and b, and a Born tensor is that of the atom at its site's listed position, with a row for each direction of the field. An element's sites are numbered in the structure's order.", "The structure's stability wasn't tested in HSE06.", "The remaining notes are on the crystal's structure and ground state.", "The gap in r²SCAN is typically 20 to 30% too narrow, by our tests."], "caution": "The crystal's structure or ground state is in some doubt; see the notes after the results.", "values": {"electronic_permittivity": 2.5, "refractive_index": 1.58, "principal_refractive_indices": [1.578, 1.581, 1.582], "birefringence": 0.004, "reflectance_below_the_gap": 0.051, "electronic_polarisability_Å3_per_formula_unit": 6.32, "electronic_permittivity_tensor": [[2.5, 0, 0], [0, 2.49, 0], [0, 0, 2.5]], "born_charges_e": [{"site": "K1", "mean": 1.15, "tensor": [[1.15, 0.01, 0.04], [-0.01, 1.11, 0.01], [0.03, 0, 1.19]]}, {"site": "K2", "mean": 1.12, "tensor": [[1.09, -0.02, -0.02], [0, 1.16, -0.06], [-0.01, -0.06, 1.12]]}, {"site": "Be", "mean": 1.31, "tensor": [[1.85, -0.31, 0], [-0.34, 1.19, 0.43], [-0.02, 0.43, 0.9]]}, {"site": "O1", "mean": -1.84, "tensor": [[-2.1, 0.25, 0.08], [0.27, -1.77, -0.08], [0.08, -0.07, -1.66]]}, {"site": "O2", "mean": -1.74, "tensor": [[-1.98, -0.05, -0.1], [-0.04, -1.69, 0.39], [-0.08, 0.39, -1.55]]}]}, "structure": {"cell": {"a": 7.078, "b": 5.706, "c": 10.61, "beta": 132.14}, "sites": [["K", "4e", 0.1607, 0.0624, 0.2573], ["K", "4e", 0.2504, 0.6603, 0.1107], ["Be", "4e", 0.3998, 0.084, 0.0243], ["O", "4e", 0.2499, 0.2029, 0.058], ["O", "4e", 0.3265, 0.6392, 0.4088]], "relaxed_in": "r²SCAN", "starting_structure": "a calculated one from the Materials Project"}, "ground_state": {"method": "r²SCAN", "program": "dft", "energy_above_hull_meV_per_atom": 1, "magnetic_order": "none"}, "notes_on_the_results": {"notes": ["The remaining notes are on the crystal's structure and ground state.", "Learned potentials relaxed some other structures of this formula and put them higher, and DFT didn't calculate them, so one may still be lower."]}, "run_times": {"this_property": ["HSE06 single point (20 atoms, 8 k-points): 11 s on 16 vCPUs (AMD EPYC).", "HSE06 DFPT permittivity and Born charges with their ground state (20 atoms, 8 k-points, further k-points of its own for the field's response): 44 s on 16 vCPUs (AMD EPYC).", "Together these used 15 vCPU-minutes."]}}